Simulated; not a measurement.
{"formula": "WMoB2", "space_group": "I-4m2", "property": "plasma frequency and Fermi velocity", "method": {"name": "r²SCAN", "program": "The DFT code and BoltzTraP2 26.3.1", "known_error": "In our tests on 28 metals, its plasma frequencies missed the measured ones by 13% in the median and were mostly too high, most of all in the magnets Fe and FeSn, at 1.7 and 2.6 times the measured."}, "notes": ["BoltzTraP2 interpolated the bands from 244 irreducible k-points. The sums over the Fermi surface are at 300 K, without spin–orbit coupling. The plasma frequency is Drude's, unscreened. All electrons are taken to have one mean free path λ, which isn't calculated. Correlations that make electrons heavier are left out."], "structure": {"cell": {"a": 3.122, "c": 16.936}, "sites": [["W", "4e", 0, 0, 0.1975], ["Mo", "4f", 0, 0.5, 0.0539], ["B", "4e", 0, 0, 0.3442], ["B", "4f", 0, 0.5, 0.5943]], "relaxed_in": "r²SCAN", "starting_structure": "a calculated one from the Open Quantum Materials Database"}, "values": {"plasma_frequency_eV": 5.61, "rms_fermi_velocity_1e5_m_per_s": 6.4, "resistivity_times_mean_free_path_1e-16_ohm_m2": 10.6, "lowest_plasma_frequency_eV": 4.74, "highest_plasma_frequency_eV": 6.0, "resistivity_times_mean_free_path_along_best_axis_1e-16_ohm_m2": 9.33, "resistivity_times_mean_free_path_along_worst_axis_1e-16_ohm_m2": 14.6}, "ground_state": {"method": "r²SCAN", "program": "dft", "energy_above_hull_meV_per_atom": 0, "magnetic_order": "none"}, "notes_on_the_results": {"notes": ["The plasma frequency is 6.00 eV in the ab plane and 4.74 along c, with a root mean square of 5.61. On their own k-mesh, these sums have 0.30 states per eV and atom at the Fermi level.", "The resistivity times λ is 9.33 × 10⁻¹⁶ Ω m² in the ab plane and 14.6 along c, with a harmonic mean of 10.6."]}, "run_times": {"this_property": ["r²SCAN single point with band energies, 2 runs (8 atoms, 675 k-points): 13 s (bands at 108 k-points) and 20 s (bands at 244 k-points) on 4 vCPUs (AMD EPYC).", "r²SCAN single point with band energies (8 atoms, 675 k-points, bands at 320 k-points): 8 s on 16 vCPUs (AMD EPYC).", "BoltzTraP2, band interpolation and Boltzmann transport, 2 runs (8 atoms, 5 bands): 10 s (108 irreducible k-points) and 10 s (244 irreducible k-points) on 4 vCPUs (AMD EPYC).", "Together these used 5.7 vCPU-minutes."]}}